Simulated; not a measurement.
{"formula": "Cs3CdI5", "space_group": "Pnma", "property": "large polarons", "method": {"name": "r²SCAN+rVV10, by Fröhlich's model and Feynman's solution of it, from the band masses, the Born charges and the vibrations at Γ, with the response to a field in r²SCAN", "program": "dft", "known_error": "In our tests on six simple semiconductors and halides, the electrons' coupling lay within 20% of the value that follows from measurements in five (listed by Devreese, arXiv:cond-mat/0004497) and was half of it in CuCl (whose measured phonon we took from memory), and holes, edges of d or f bands and compounds of Pb, Bi or Po weren't tested."}, "notes": ["Spin–orbit coupling is left out. Where an edge is made of the levels of I, other than s levels, it can change that carrier's mass severalfold, and the other values change with the mass.", "Masses are in electron masses, at the polar phonons' energy from each band edge, and α is the Fröhlich coupling. The model leaves out short-range forces, which can trap a carrier whatever its α.", "The remaining notes are on the crystal's structure and ground state.", "The gap of a halide in r²SCAN+rVV10 is typically 25 to 35% too narrow, by our tests.", "With spin–orbit coupling a gap in r²SCAN+rVV10 is usually too narrow, so it needn't be nearer the real one than the gap without."], "caution": "Some of these results are doubtful; see the notes after them.", "values": {"electron_frohlich_coupling": null, "electron_polaron_binding_meV": null, "electron_polaron_mass_m_e": null, "hole_frohlich_coupling": null, "hole_polaron_binding_meV": null, "hole_polaron_mass_m_e": null, "mean_longitudinal_polar_phonon_meV": null}, "structure": {"cell": {"a": 9.924, "b": 11.838, "c": 14.641}, "sites": [["Cs", "4c", 0.0735, 0.25, 0.0513], ["Cs", "8d", 0.074, 0.0135, 0.3283], ["Cd", "4c", 0.1897, 0.25, 0.6068], ["I", "4c", 0.1294, 0.25, 0.7925], ["I", "4c", 0.3156, 0.25, 0.2647], ["I", "4c", 0.4524, 0.25, 0.9963], ["I", "8d", 0.1885, 0.5473, 0.0609]], "relaxed_in": "r²SCAN+rVV10", "starting_structure": "a calculated one from the Materials Project"}, "ground_state": {"method": "r²SCAN+rVV10", "program": "dft", "energy_above_hull_meV_per_atom": 0, "magnetic_order": "none"}, "notes_on_the_results": {"notes": ["A polar vibration is so soft that the coupling depends on small errors in the forces. The lowest polar one lies at 21 cm⁻¹, and its kinetic energy is 85% I and 14% Cs. Adding (2.5 meV)² to the square of each vibration's energy changes the coupling by more than our limit of 8%.", "ε∞ is 3.23 and ε₀ is 6.39, and 1/ε∞ − 1/ε₀, as a mean over directions, is 0.153. The longitudinal polar modes that screen most lie between 6 and 20 meV. One mean stands for them only roughly. Of all this, only ε∞ counts as a value.", "Electrons, at Γ: the conductivity mass is 0.46, and α uses ⟨√m⟩² = 0.47. Summed over the polar modes, α is 4.03, and with a mean phonon of 10 meV the length √(ħ/2mω) is 29.0 Å. The polaron is bound by 41.5 meV, and its mass is 1.2. None of these numbers for the electrons counts as a value, since they rest on that soft vibration.", "Holes, at Γ: the conductivity mass is 1.4, and α uses ⟨√m⟩² = 1.8. Summed over the polar modes, α is 8.00, and with a mean phonon of 10 meV the length √(ħ/2mω) is 14.6 Å. The polaron is bound by 94.2 meV, and its mass is 230. With the band's anisotropy, the coupling is taken to add to the polaron's mass as α = 10.69 would in a round band. By direction and band, the masses run from about 0.60 to 4.4 or more, so one mass stands for them only roughly. The polaron's binding and mass are unsure, since so strongly coupled a carrier may well trap itself and hop, which a large polaron's model doesn't describe. None of these numbers for the holes counts as a value, since they rest on that soft vibration.", "The lowest vibration at Γ, at 18 cm⁻¹, is too near zero to tell whether the crystal would distort.", "The remaining notes are on the crystal's structure and ground state.", "The ground state's band edges weren't searched for again with spin–orbit coupling, so its gap with that may be too wide."]}, "run_times": {"this_property": ["r²SCAN+rVV10 finite-difference Γ-point phonons with their ground state (36 atoms, 8 k-points): 11 min on 16 vCPUs (Intel Xeon).", "r²SCAN DFPT permittivity and Born charges with their ground state (36 atoms, 8 k-points, further k-points of its own for the field's response): 2.7 min on 16 vCPUs (Intel Xeon).", "r²SCAN+rVV10 single point with band energies (36 atoms, 8 k-points, bands at 56 k-points): 93 s on 16 vCPUs (Intel Xeon).", "Together these used 4.0 vCPU-hours."]}}